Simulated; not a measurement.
{"material": "ScAg on AlN(000-1)", "family": "contacts to nitride semiconductors", "design": {"semiconductor": "AlN", "face": "(000-1)", "contact": "ScAg"}, "name": "ScAg on AlN(000-1)", "semiconductor": "AlN", "semiconductor_face": "(000-1)", "contact": "ScAg", "contact_structure": "relaxed from COD 1509537", "contact_space_group": "Pm-3m", "spin": "none, so any magnetic order is left out", "terminating_element": null, "segregated_element": null, "method": "Periodic cells of alternating semiconductor and contact, each with two interfaces and its own orientation of the contact, which takes the strain. The learned potential PET-MAD chose each cell's endings and arrangement. Our DFT code then relaxed all but the semiconductor's middle in r²SCAN (PAW, 480 eV). A barrier joins r²SCAN's Fermi level to the bulk's HSE06 band edges through the electrostatic potential in that middle, with spin–orbit coupling in the valence edge. It is the named face's, and the interface energy is the mean of that face's and the opposite one's. The interface energy is against the bulk semiconductor and the strained contact, whose strain energy is the learned potential's, at the chemical potentials given, which are in the middle of any range that is left free, and against the pure element for any added atoms. That with no reservoir has each cell at the potentials that favour it least, of those that the two crystals allow. A relaxation has settled once its forces are under 0.12 eV/Å and the next step promises under 0.03 eV, or once they are under 0.35 eV/Å and two steps have gained under 0.03 eV.", "check_against_measurements": {"summary": "This method failed its comparison with measurements on such contacts. Against published electron barriers of 13 contacts on GaN and AlN, it was 1.16 eV off (root mean square), though studies of n-type and p-type layers differ by more than that among themselves. Within one study, the difference between two contacts was 1.00 eV off, which is worse than the 0.42 eV of predicting none. AlGaN₂, BN, most compounds and interface energies are unchecked. That comparison came before the search was made to favour stoichiometric faces, and a rerun of most of its cases was still worse than predicting none. The calculated gaps of GaN and AlN are 3.15 and 5.61 eV, against a measured 3.43 (Liu et al., MRS Proceedings) and 6.02 (Physical Review B 82, 075208, 2010). So these values are this method's, and aren't known to be a real contact's.", "properties": {}}, "notes": ["on this polar face the barrier is rough, as the potential's slope in the semiconductor's middle is followed in a straight line to the face", "every interface is clean and at 0 K; the search lets the outer 3 to 4 Å of each crystal mix, which for a reactive metal can take up most or all of the contact, as that may be only 11 Å thick", "the search is short and can miss the lowest arrangement, and the barriers have no image lowering or band bending", "the k-mesh is shifted to leave out the zone's centre, so states at a band's very edge aren't sampled; a negative barrier means that the Fermi level lies in the band, and its size is rough", "VASP supplied the band edges' small steps from the k-mesh to the true extrema, and the spin–orbit shift", "in choosing the cells, any more or less N than a stoichiometric face has was priced at whichever end of the semiconductor's range of chemical potentials favours it least", "the search could add or remove outer atoms, so the element that meets the contact needn't be the one that usually ends this face"], "caution": "Some of these results are doubtful; see the notes after them.", "electron_barrier_eV": 1.53, "hole_barrier_eV": 4.08, "hse06_band_gap_eV": 5.61, "interface_energy_J_per_m2": 0.89, "interface_energy_with_no_reservoir_J_per_m2": 1.24, "values_are": "means over the cells", "cells_without_a_result": 0, "barrier_standard_error_eV": 0.27, "barrier_standard_error_is": "from the 0.27 eV by which such a contact's cells usually scatter", "chemical_potentials_against_the_elements_eV": {"Al": -1.63, "N": -1.63, "Sc": -0.29, "Ag": -0.29}, "cells": [{"contact_face": "(111)", "contact_strains_percent": [-1.8, -1.8], "area_angstrom2": 58.5, "formula": "Ag19Al62N63Sc22", "electron_barrier_eV": 1.53, "hole_barrier_eV": 4.08, "interface_energy_J_per_m2": 0.89, "rough_electron_barrier_at_the_opposite_face_eV": 3.1, "k_mesh": [4, 4, 1], "largest_force_eV_per_angstrom": 0.09, "relaxation_settled": true, "thickest_mixed_layer_angstrom": 2.2, "contact_atoms": 41, "contact_atoms_over_3.6_angstrom_from_the_semiconductors": 26, "structure_from_the_learned_potential": {"lattice_angstrom": [[6.212, 5.38, 0.0], [-7.765, 2.69, 0.0], [-3.43, 0.005, 36.509]], "species": ["Ag", "Ag", "Ag", "Sc", "Sc", "Sc", "Ag", "Ag", "Ag", "Al", "Ag", "Sc", "Sc", "Al", "Al", "Al", "Al", "Al", "N", "N", "N", "N", "N", "N", "N", "Al", "Al", "Al", "Al", "Al", "Al", "Al", "N", "N", "N", "N", "N", "N", "N", "Al", "Al", "Al", "Al", "Al", "Al", "Al", "N", "N", "N", "N", "N", "N", "N", "Al", "Al", "Al", "Al", "Al", "Al", "Al", "N", "N", "N", "N", "N", "N", "N", "Al", "Al", "Al", "Al", "Al", "Al", "Al", "N", "N", "N", "N", "N", "N", "N", "Al", "Al", "Al", "Al", "Al", "Al", "Al", "N", "N", "N", "N", "N", "N", "N", "Al", "Al", "Al", "Al", "Al", "Al", "Al", "N", "N", "N", "N", "N", "N", "N", "Al", "Al", "Al", "Al", "Al", "Al", "Al", "N", "N", "N", "N", "N", "N", "N", "Al", "Al", "Al", "Al", "Al", "Al", "Al", "N", "N", "N", "N", "N", "N", "N", "Sc", "Sc", "Sc", "Sc", "Sc", "Ag", "Ag", "Ag", "Ag", "Sc", "Sc", "Sc", "Ag", "Ag", "Sc", "Sc", "Sc", "Ag", "Ag", "Ag", "Sc", "Sc", "Sc", "Ag", "Ag", "Ag", "Sc", "Sc", "Sc"], "cartesian_positions_angstrom": [[-2.793, 1.797, -15.287], [-1.25, 6.265, -15.26], [1.847, 2.697, -13.919], [-5.43, 2.564, -13.862], [4.076, 4.45, -13.69], [-0.788, 3.737, -13.671], [-0.17, 1.029, -12.802], [-3.423, 4.421, -12.808], [1.49, 5.344, -12.687], [-2.752, 1.767, -12.704], [-1.192, 6.338, -12.427], [1.553, 2.738, -10.692], [-4.648, 2.646, -10.501], [3.105, 5.402, -10.259], [-1.569, 2.661, -10.267], [-3.044, 5.384, -10.237], [6.178, 5.378, -10.216], [-0.01, 5.382, -10.205], [3.186, 3.615, -9.732], [-0.061, 3.6, -9.718], [-6.276, 3.605, -9.708], [-3.048, 3.62, -9.641], [-1.568, 0.889, -9.634], [-1.538, 6.295, -9.62], [1.55, 6.18, -9.598], [-6.209, 3.602, -7.793], [3.104, 3.59, -7.788], [-0.0, 3.575, -7.78], [-3.103, 3.587, -7.742], [-1.556, 0.894, -7.718], [1.552, 6.27, -7.713], [-1.552, 6.278, -7.701], [1.557, 2.697, -7.2], [-4.665, 2.696, -7.183], [-7.754, 2.699, -7.174], [-1.549, 2.688, -7.174], [-3.117, 5.384, -7.176], [-0.004, 5.363, -7.169], [3.108, 5.369, -7.164], [-4.662, 2.694, -5.268], [-3.112, 5.381, -5.264], [-1.55, 2.691, -5.263], [-0.0, 5.371, -5.26], [0.007, 0.006, -5.262], [1.554, 2.691, -5.28], [3.108, 5.373, -5.259], [-6.209, 3.591, -4.686], [3.102, 3.583, -4.683], [-3.106, 3.586, -4.689], [-1.554, 6.277, -4.691], [-1.552, 0.896, -4.687], [0.003, 3.582, -4.684], [1.552, 6.276, -4.69], [-6.212, 3.586, -2.781], [3.106, 3.586, -2.781], [-3.106, 3.586, -2.781], [-1.553, 6.276, -2.781], [-1.553, 0.897, -2.781], [0.0, 3.586, -2.781], [1.553, 6.276, -2.781], [-4.659, 2.69, -2.193], [-3.106, 5.38, -2.193], [-1.553, 2.69, -2.193], [0.0, 5.38, -2.193], [0.0, 0.0, -2.193], [1.553, 2.69, -2.193], [3.106, 5.38, -2.193], [-4.659, 2.69, -0.294], [-3.106, 5.38, -0.294], [-1.553, 2.69, -0.294], [0.0, 5.38, -0.294], [0.0, 0.0, -0.294], [1.553, 2.69, -0.294], [3.106, 5.38, -0.294], [-6.212, 3.586, 0.294], [3.106, 3.586, 0.294], [-3.106, 3.586, 0.294], [-1.553, 6.276, 0.294], [-1.553, 0.897, 0.294], [0.0, 3.586, 0.294], [1.553, 6.276, 0.294], [-6.212, 3.586, 2.193], [3.106, 3.586, 2.193], [-3.106, 3.586, 2.193], [-1.553, 6.276, 2.193], [-1.553, 0.897, 2.193], [0.0, 3.586, 2.193], [1.553, 6.276, 2.193], [-4.659, 2.69, 2.781], [-3.106, 5.38, 2.781], [-1.553, 2.69, 2.781], [0.0, 5.38, 2.781], [0.0, 0.0, 2.781], [1.553, 2.69, 2.781], [3.106, 5.38, 2.781], [-4.663, 2.693, 4.664], [-3.104, 5.382, 4.664], [-1.552, 2.69, 4.667], [0.006, 5.382, 4.664], [0.001, -0.006, 4.664], [1.555, 2.688, 4.664], [3.104, 5.38, 4.664], [-6.218, 3.585, 5.296], [3.106, 3.586, 5.29], [-3.112, 3.589, 5.278], [-1.548, 6.27, 5.296], [-1.553, 0.889, 5.278], [0.006, 3.59, 5.278], [1.556, 6.282, 5.296], [0.014, 3.594, 7.145], [-3.12, 3.595, 7.145], [-1.554, 0.88, 7.145], [3.106, 3.586, 7.162], [1.558, 6.294, 7.173], [-1.54, 6.262, 7.173], [-6.23, 3.582, 7.173], [-1.553, 2.69, 7.71], [3.104, 5.38, 7.801], [1.553, 2.687, 7.802], [-3.104, 5.381, 7.801], [-1.57, 8.048, 7.814], [0.027, 5.375, 7.814], [-4.669, 2.715, 7.813], [-1.552, 2.691, 9.534], [3.109, 5.36, 9.665], [1.572, 2.701, 9.666], [-3.123, 5.389, 9.665], [-1.61, 7.99, 9.687], [0.1, 5.37, 9.688], [-4.697, 2.781, 9.687], [3.106, 3.587, 10.34], [-1.569, 0.952, 10.342], [-0.038, 3.544, 10.342], [-3.05, 3.575, 10.343], [-1.487, 6.189, 10.384], [-6.319, 3.572, 10.384], [1.595, 6.376, 10.385], [0.063, 1.851, 11.838], [-1.638, 4.51, 11.842], [-3.083, 1.707, 11.842], [0.007, 7.178, 12.27], [3.103, 3.584, 12.53], [5.167, 5.269, 13.73], [-4.224, 3.64, 13.736], [0.603, 4.525, 13.735], [-1.555, 2.682, 14.231], [1.068, 1.788, 14.792], [2.574, 6.239, 14.798], [-2.088, 5.4, 14.804], [-0.001, 7.167, 15.359], [3.101, 3.577, 15.515], [-4.0, 3.516, 16.635], [5.16, 5.519, 16.627], [0.395, 4.393, 16.636], [2.586, 6.248, 17.8], [-2.098, 5.375, 17.818], [1.051, 1.8, 17.772], [3.098, 3.58, 18.483], [-1.549, 2.671, 18.66], [-0.003, 7.17, 18.43], [-4.291, 3.644, 19.668], [5.197, 5.195, 19.648], [0.641, 4.596, 19.673], [2.712, 6.443, 20.734], [-2.001, 5.147, 20.75], [0.831, 1.844, 20.698]]}, "structure_relaxed_in_r2scan": {"lattice_angstrom": [[6.212, 5.38, 0.0], [-7.765, 2.69, 0.0], [-3.416, 0.015, 36.477]], "species": ["Ag", "Ag", "Ag", "Sc", "Sc", "Sc", "Ag", "Ag", "Ag", "Al", "Ag", "Sc", "Sc", "Al", "Al", "Al", "Al", "Al", "N", "N", "N", "N", "N", "N", "N", "Al", "Al", "Al", "Al", "Al", "Al", "Al", "N", "N", "N", "N", "N", "N", "N", "Al", "Al", "Al", "Al", "Al", "Al", "Al", "N", "N", "N", "N", "N", "N", "N", "Al", "Al", "Al", "Al", "Al", "Al", "Al", "N", "N", "N", "N", "N", "N", "N", "Al", "Al", "Al", "Al", "Al", "Al", "Al", "N", "N", "N", "N", "N", "N", "N", "Al", "Al", "Al", "Al", "Al", "Al", "Al", "N", "N", "N", "N", "N", "N", "N", "Al", "Al", "Al", "Al", "Al", "Al", "Al", "N", "N", "N", "N", "N", "N", "N", "Al", "Al", "Al", "Al", "Al", "Al", "Al", "N", "N", "N", "N", "N", "N", "N", "Al", "Al", "Al", "Al", "Al", "Al", "Al", "N", "N", "N", "N", "N", "N", "N", "Sc", "Sc", "Sc", "Sc", "Sc", "Ag", "Ag", "Ag", "Ag", "Sc", "Sc", "Sc", "Ag", "Ag", "Sc", "Sc", "Sc", "Ag", "Ag", "Ag", "Sc", "Sc", "Sc", "Ag", "Ag", "Ag", "Sc", "Sc", "Sc"], "cartesian_positions_angstrom": [[-2.806, 1.776, -15.269], [-1.271, 6.258, -15.266], [1.837, 2.712, -13.928], [-5.457, 2.587, -13.833], [4.065, 4.446, -13.669], [-0.788, 3.748, -13.618], [-0.18, 1.052, -12.788], [-3.44, 4.432, -12.781], [1.492, 5.342, -12.684], [-2.755, 1.769, -12.706], [-1.202, 6.35, -12.458], [1.554, 2.737, -10.693], [-4.652, 2.628, -10.515], [3.118, 5.393, -10.279], [-1.578, 2.67, -10.28], [-3.034, 5.383, -10.279], [6.18, 5.369, -10.258], [-0.018, 5.389, -10.248], [3.19, 3.61, -9.727], [-0.063, 3.605, -9.722], [-6.274, 3.597, -9.707], [-3.055, 3.618, -9.638], [-1.565, 0.894, -9.639], [-1.541, 6.296, -9.604], [1.555, 6.169, -9.603], [-6.211, 3.599, -7.814], [3.109, 3.587, -7.811], [-0.0, 3.579, -7.805], [-3.106, 3.59, -7.76], [-1.553, 0.894, -7.742], [1.552, 6.266, -7.736], [-1.553, 6.278, -7.721], [1.558, 2.698, -7.197], [-4.666, 2.694, -7.177], [-7.754, 2.699, -7.163], [-1.548, 2.69, -7.17], [-3.118, 5.383, -7.161], [-0.003, 5.363, -7.159], [3.11, 5.369, -7.161], [-4.662, 2.692, -5.279], [-3.112, 5.382, -5.271], [-1.55, 2.691, -5.275], [-0.001, 5.371, -5.269], [0.006, 0.007, -5.271], [1.553, 2.691, -5.292], [3.109, 5.374, -5.27], [-6.208, 3.591, -4.676], [3.101, 3.584, -4.672], [-3.106, 3.586, -4.677], [-1.553, 6.278, -4.677], [-1.552, 0.897, -4.674], [0.003, 3.582, -4.673], [1.553, 6.275, -4.678], [-6.212, 3.586, -2.781], [3.106, 3.586, -2.781], [-3.106, 3.586, -2.781], [-1.553, 6.276, -2.781], [-1.553, 0.897, -2.781], [0.0, 3.586, -2.781], [1.553, 6.276, -2.781], [-4.659, 2.69, -2.193], [-3.106, 5.38, -2.193], [-1.553, 2.69, -2.193], [0.0, 5.38, -2.193], [0.0, 0.0, -2.193], [1.553, 2.69, -2.193], [3.106, 5.38, -2.193], [-4.659, 2.69, -0.294], [-3.106, 5.38, -0.294], [-1.553, 2.69, -0.294], [0.0, 5.38, -0.294], [0.0, 0.0, -0.294], [1.553, 2.69, -0.294], [3.106, 5.38, -0.294], [-6.212, 3.586, 0.294], [3.106, 3.586, 0.294], [-3.106, 3.586, 0.294], [-1.553, 6.276, 0.294], [-1.553, 0.897, 0.294], [0.0, 3.586, 0.294], [1.553, 6.276, 0.294], [-6.212, 3.586, 2.193], [3.106, 3.586, 2.193], [-3.106, 3.586, 2.193], [-1.553, 6.276, 2.193], [-1.553, 0.897, 2.193], [0.0, 3.586, 2.193], [1.553, 6.276, 2.193], [-4.659, 2.69, 2.781], [-3.106, 5.38, 2.781], [-1.553, 2.69, 2.781], [0.0, 5.38, 2.781], [0.0, 0.0, 2.781], [1.553, 2.69, 2.781], [3.106, 5.38, 2.781], [-4.662, 2.693, 4.676], [-3.104, 5.381, 4.675], [-1.553, 2.689, 4.681], [0.005, 5.381, 4.676], [-0.001, -0.005, 4.677], [1.553, 2.687, 4.675], [3.104, 5.38, 4.674], [-6.219, 3.585, 5.276], [3.106, 3.586, 5.27], [-3.11, 3.59, 5.266], [-1.548, 6.27, 5.276], [-1.554, 0.89, 5.266], [0.006, 3.588, 5.266], [1.556, 6.283, 5.277], [0.015, 3.592, 7.157], [-3.119, 3.595, 7.158], [-1.555, 0.88, 7.158], [3.105, 3.587, 7.162], [1.559, 6.293, 7.176], [-1.54, 6.263, 7.175], [-6.229, 3.581, 7.176], [-1.552, 2.689, 7.69], [3.1, 5.377, 7.772], [1.558, 2.685, 7.77], [-3.105, 5.387, 7.768], [-1.567, 8.047, 7.776], [0.026, 5.378, 7.776], [-4.671, 2.712, 7.777], [-1.552, 2.688, 9.548], [3.1, 5.36, 9.666], [1.571, 2.693, 9.663], [-3.124, 5.395, 9.659], [-1.605, 7.994, 9.679], [0.094, 5.37, 9.678], [-4.694, 2.772, 9.68], [3.104, 3.585, 10.316], [-1.571, 0.935, 10.267], [-0.025, 3.549, 10.265], [-3.06, 3.585, 10.261], [-1.486, 6.192, 10.327], [-6.316, 3.568, 10.327], [1.59, 6.376, 10.333], [0.032, 1.879, 11.861], [-1.643, 4.475, 11.839], [-3.033, 1.724, 11.866], [0.019, 7.164, 12.258], [3.091, 3.576, 12.54], [5.178, 5.26, 13.701], [-4.242, 3.624, 13.705], [0.596, 4.533, 13.714], [-1.557, 2.67, 14.329], [1.086, 1.805, 14.815], [2.56, 6.22, 14.819], [-2.116, 5.392, 14.802], [-0.02, 7.162, 15.293], [3.105, 3.58, 15.485], [-4.027, 3.52, 16.627], [5.158, 5.521, 16.602], [0.4, 4.402, 16.63], [2.587, 6.258, 17.816], [-2.095, 5.394, 17.808], [1.041, 1.813, 17.803], [3.099, 3.58, 18.475], [-1.562, 2.686, 18.615], [-0.005, 7.179, 18.416], [-4.316, 3.649, 19.662], [5.202, 5.189, 19.616], [0.648, 4.602, 19.634], [2.729, 6.457, 20.735], [-2.014, 5.15, 20.74], [0.801, 1.864, 20.703]]}}], "notes_on_the_results": {"notes": ["in its cell the two crystals have mixed, so the interface isn't abrupt: the barrier there is that of the mixed layer found, and not of the contact's own crystal and face, and the interface energy includes the heat of that reaction, as far as this thin cell and short search let it go", "the search could add or remove atoms at the chemical potentials given, as if from a reservoir, and the interface energy includes what that gained; had the two crystals been their only source, with pure elements left over, the same cells would give 1.24 J/m², or less if those elements reacted in turn"]}, "run_times": ["structure search with the learned potential PET-MAD, 2 runs (166 to 208 atoms): 707 to 756 s each on 16 vCPUs (AMD EPYC).", "r²SCAN relaxation in our DFT code (166 atoms): 203 s on 16 vCPUs (Intel Xeon).", "r²SCAN single point in our DFT code (166 atoms): 818 s on 16 vCPUs (Intel Xeon)."]}